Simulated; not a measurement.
{"formula": "Ag", "space_group": "P6/mmm", "property": "relaxed structure and formation energy", "method": {"name": "r²SCAN", "program": "dft", "known_error": "On elements in our tests, it missed measured volumes by 1.5% on average. Its competing phases and elements may have used any of our builds. Put on one zero, their energies agreed within 0.13 meV per atom in nine of ten, but about one magnetic run in fifty ended in another state."}, "notes": ["A learned potential took the relaxation's first steps, and DFT finished it. No distortion of lower symmetry was looked for, except any that an order of spins or orbitals brings, so the crystal may be unstable against one.", "The hull is built from a list of measured and predicted phases of these elements, in the same method. Most of those were relaxed by a learned potential and then loosely by DFT, which in a few left the potential's cell as it was.", "In our tests the cohesive energies of 22 transition metals missed by 0.4 eV per atom on average, and a compound carries its elements' errors in proportion.", "The states at the Fermi level are averaged over about 0.1 eV.", "A label such as Ag1 counts that element's sites, in the structure's order.", "The formation energy is relative to fcc Ag."], "values": {"formation_energy_eV_per_atom": 0.065, "energy_above_hull_meV_per_atom": 65, "cohesive_energy_eV_per_atom": 2.8, "band_gap_eV": 0.0, "states_at_fermi_level_per_eV_per_atom": 0.26, "unenhanced_sommerfeld_coefficient_mJ_per_K2_per_mol_of_atoms": 0.6, "density_g_per_cm3": 10.14, "volume_Å3_per_atom": 17.66, "magnetic_order": "none", "dimensions_of_bonding": 3, "is_polar": false, "nearest_neighbours_Å": {"Ag–Ag": 2.7}, "neighbours": {"Ag1": "14 Ag (2 at 2.80 and 12 at 3.04 Å)", "Ag2": "11 Ag (3 at 2.70, 2 at 2.80 and 6 at 3.04 Å)"}}, "measured": ["Measured on Ag (Fm-3m): Sommerfeld coefficient 0.628 mJ/(K²·mol of atoms) (approximate).", "Measured on Ag (Fm-3m): Sommerfeld coefficient 0.646 mJ/(K²·mol of atoms) (low-temperature specific heat).", "Measured on Ag (Fm-3m): Sommerfeld coefficient 0.661 mJ/(K²·mol of atoms).", "Measured on Ag (phase not stated): band gap 0 eV (a metal, no gap).", "Measured on Ag (Fm-3m): band gap 0 eV (a metal, no gap).", "Measured on Ag (Fm-3m): cohesive energy 68 kcal/mol (at 0 K).", "Measured on Ag (Fm-3m): cohesive energy 2.96 eV per atom (at 0 K).", "Measured on Ag (Fm-3m): cohesive energy 284 kJ/mol, or 2.94 eV per atom (0 K).", "Measured on Ag (Fm-3m): density 10.5 g/cm³ (pure).", "Measured on Ag (cubic close-packed, Fm-3m): density 10.5 g/cm³.", "Measured on Ag (Fm-3m): volume 17.05 Å³/atom (293 K, diffraction).", "Measured on Ag (Fm-3m): volume 16.87 Å³/atom (diffraction)."], "structure": {"cell": {"a": 4.678, "c": 2.796}, "sites": [["Ag", "1a", 0, 0, 0], ["Ag", "2d", "1/3", "2/3", 0.5]], "relaxed_in": "r²SCAN", "before_relaxation": {"source": "a calculated one from the Open Quantum Materials Database", "space_group": "P6/mmm", "cell": {"a": 4.708, "c": 2.809}, "sites": [["Ag", "1a", 0, 0, 0], ["Ag", "2d", "1/3", "2/3", 0.5]]}}, "notes_on_the_results": {"notes": ["Another structure of this formula, a measured one (COD 9013045) in space group Fm-3m, lies 63 meV per atom below the crystal. That structure has a formation energy of 0.002 eV per atom and 17.3 Å³ per atom, and is listed with 1 atom in its primitive cell. On its own mesh of k-points, that structure's gap is zero in r²SCAN.", "No lower state came from starting with parallel spins."]}, "run_times": {"relaxation_and_ground_state": ["The learned potential PET-MAD, first guess at the structure, which DFT may not use (3 atoms): 16 s on 4 vCPUs (AMD EPYC).", "r²SCAN single point, 3 runs (3 atoms): from 4 s (832 k-points, light settings) to 7 s (832 k-points, spin-polarised, light settings) on 4 vCPUs (Intel Xeon), summing to 16 s.", "r²SCAN relaxation (3 atoms, 832 k-points, 5 steps): 8 s on 4 vCPUs (Intel Xeon).", "r²SCAN relaxation (3 atoms, 4,704 k-points, 6 steps): 9 s on 16 vCPUs (Intel Xeon).", "r²SCAN single point with band energies (3 atoms, 1,134 k-points, bands at 306 k-points): 8 s on 4 vCPUs (Intel Xeon).", "Together these used 5.6 vCPU-minutes."]}}